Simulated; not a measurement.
{"material": "amorphous Si₉₀Zr₁₀ oxynitride with 76% N", "nominal_atomic_percent": {"N": 44.97, "O": 14.2, "Si": 36.75, "Zr": 4.08}, "how_its_cells_were_made": "The learned potential PET-MAD-S 1.6 cooled 6 melts of about 98 atoms (starting temperature 3500 to 4200 K) at 76 to 91 K/ps, with its pressure corrected to DFT's, to 45% of their starting temperature, and then to 300 K in a few ps. VASP, in r²SCAN+rVV10 without spin, then relaxed each glass's atoms and volume at 0 K. Springs kept the hot anions from pairing. So fast a quench leaves more disorder than a real glass has, and the composition may really crystallise or unmix.", "cell": "Number 2 of 6. One cell's values scatter about the glass's.", "atoms_in_the_cell": {"N": 44, "O": 14, "Si": 36, "Zr": 4}, "structure": {"method": "A learned potential's quench, last relaxed in r²SCAN+rVV10 by our DFT code.", "cubic_cell_side_angstrom": 10.423, "positions_angstrom": {"N": [[4.14, 2.75, 5.81], [0.16, 2.3, 1.66], [7.54, 1.98, 2.16], [5.13, 8.23, 10.17], [0.78, 2.75, 9.2], [8.94, 1.34, 9.99], [10.32, 7.91, 6.63], [1.64, 2.84, 6.47], [2.56, 2.61, 3.5], [5.13, 0.15, 6.51], [5.9, 7.23, 7.74], [7.61, 0.19, 7.86], [3.23, 1.9, 0.62], [1.78, 7.67, 4.25], [7.89, 1.73, 5.41], [1.27, 10.41, 3.04], [2.82, 6.64, 0.07], [8.21, 7.38, 8.38], [0.16, 1.9, 4.54], [1.47, 5.21, 7.9], [4.96, 0.91, 3.87], [0.6, 7.34, 9.44], [9.78, 8.28, 3.62], [9.02, 0.1, 2.28], [10.16, 1.01, 7.15], [7.39, 9.2, 10.2], [2.01, 4.28, 0.6], [3.15, 7.38, 8.2], [9.97, 9.5, 9.01], [7.69, 7.7, 5.51], [0.31, 8.73, 1.1], [3.48, 3.36, 8.62], [7.75, 5.23, 6.35], [0.77, 6.24, 1.98], [8.53, 3.91, 3.87], [6.48, 9.07, 3.28], [2.4, 0.32, 5.46], [3.7, 8.91, 3.61], [4.85, 10.4, 1.4], [3.55, 6.06, 2.63], [2.61, 9.55, 9.99], [5.18, 0.46, 9.41], [10.1, 5.94, 4.75], [7.49, 6.19, 3.35]], "O": [[5.79, 3.83, 3.12], [3.61, 7.11, 5.74], [8.91, 6.65, 0.56], [6.65, 6.34, 0.14], [4.64, 4.05, 0.85], [2.35, 4.92, 5.01], [7.64, 4.78, 9.05], [7.37, 4.46, 1.34], [8.88, 9.92, 5.33], [4.52, 5.15, 6.99], [9.59, 4.33, 0.18], [8.83, 3.03, 7.7], [5.28, 6.86, 4.0], [6.17, 3.18, 7.63]], "Si": [[7.36, 3.55, 2.68], [9.09, 2.61, 4.71], [0.91, 9.13, 10.0], [2.36, 5.77, 1.47], [9.02, 1.5, 1.33], [9.29, 8.3, 5.31], [3.55, 8.03, 9.77], [10.4, 7.11, 0.73], [4.18, 1.01, 5.48], [1.1, 1.76, 3.06], [8.42, 5.46, 4.63], [5.9, 0.37, 7.88], [6.77, 7.56, 4.04], [3.58, 7.2, 3.99], [2.0, 6.36, 9.0], [4.61, 3.57, 7.28], [2.21, 9.5, 4.18], [8.14, 5.26, 0.11], [4.37, 6.76, 7.16], [0.52, 3.46, 0.39], [2.66, 3.36, 5.11], [7.38, 6.83, 6.97], [1.02, 1.33, 6.01], [10.3, 9.51, 2.53], [3.72, 0.43, 0.03], [1.81, 3.53, 8.03], [6.66, 7.59, 9.41], [5.84, 9.73, 0.14], [3.41, 3.45, 10.36], [9.79, 7.96, 8.24], [4.95, 9.81, 3.04], [8.6, 0.62, 6.51], [9.8, 2.04, 8.58], [7.58, 4.05, 7.63], [8.46, 10.22, 9.37], [0.38, 6.9, 3.52]], "Zr": [[5.62, 5.7, 2.07], [7.5, 0.41, 3.66], [4.36, 2.33, 2.41], [1.36, 6.35, 6.05]]}}, "density": {"method": "The volume that VASP's r²SCAN+rVV10 gave after the learned potential's quench.", "known_error": "It was 4% from the measured density (root mean square) in 45 oxide glasses and dense films.", "g_per_cm3": 3.25}, "thermal_conductivity": {"method": "Calculated by the harmonic theory of Allen and Feldman, in r²SCAN+rVV10 without spin, by our plane-wave PAW DFT code. That relaxed the cell's atoms again at its volume, to 0.003 eV/Å, and found its force constants by perturbation theory, at 500 eV and Γ. They were interpolated to 4×4×4 wavevectors, with the long-ranged forces of the Born charges. A mode's diffusivity sums its couplings to the others by the heat flux, and we gave that sum's delta function a Gaussian's standard deviation of 1.8 meV, which is four spacings of the lower half of the modes. The modes have Bose–Einstein statistics, and the structure is frozen at every temperature. Anharmonicity, the long free paths of sound waves, any electrons' heat and a film's interfaces are left out.", "known_error": "It usually reads low, and it failed its check on films. For about 55 bulk oxide glasses at room temperature, it gave a median 0.8 of the measured value, and 0.65 to 1.1 for eight in ten. About a quarter of those were measured as diffusivities, which we multiplied by our own heat capacities. For 19 oxide and nitride films the median was 0.8 too, but that range was 0.5 to 1.6, and it predicted the changes between one laboratory's films no better than assuming none. In–Zn and In–Ga–Zn oxides read 0.45 to 0.75, and no oxide of Hf or Zr could be checked. Other temperatures are nearly unchecked, and the cold values can be much lower still, as Si₃N₄'s was at 100 K.", "cautions": ["Some of these results are doubtful; see the notes after them."], "at_300_k_w_per_m_k": 1.19, "along_x_y_and_z_at_300_k_w_per_m_k": [1.21, 1.13, 1.22], "by_temperature_w_per_m_k": {"100 K": 0.441, "150 K": 0.704, "200 K": 0.911, "250 K": 1.07, "300 K": 1.19, "400 K": 1.35, "500 K": 1.45, "600 K": 1.51}, "notes_on_the_results": {"cautions": ["In this cell, halving or doubling the Gaussian changes the value at 100 K by 13%."]}}, "dielectric_response": {"method": "Perturbation theory in r²SCAN+rVV10 by our DFT code, on a shifted 2×2×2 mesh, with the ions' part from the harmonic modes at Γ. One soft mode can dominate that part in a cell.", "known_error": "These weren't themselves checked against measurements. In 356 oxide cells both constants were a median 2% above those of a method in VASP, whose static constant erred by about 25% against measured oxides. That one was 1.6 to 1.8 times too high for five of nine films with much La or Zr, and only 0.4 to 0.6 of the four highest measured constants, those of Nb₂O₅, SrTa₂O₆, LaLuO₃ and a bismuth borate.", "electronic_dielectric_constant": 4.06, "static_dielectric_constant": 9.49, "mean_born_charges_e": {"N": -2.47, "O": -2.14, "Si": 3.33, "Zr": 4.63}}, "run_times": ["r²SCAN+rVV10 relaxation, perturbation theory with a field and Allen–Feldman sums in our DFT code (98 atoms): 381 s on 16 vCPUs (AMD EPYC)."]}